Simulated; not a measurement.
{"formula": "RuAsTe", "space_group": "P2_1/c", "property": "elastic stiffness", "method": {"name": "r²SCAN, from the stresses under strains of about 1% with the atoms relaxed, at 0 K", "program": "dft", "known_error": "In our tests of r²SCAN on semiconductors and insulators without moments, the bulk modulus was typically 6% from the measured one (167 crystals), and the shear modulus 4%, mostly too high (57)."}, "notes": ["The constants are the independent ones, in Voigt's notation, with x along a and y in the plane of a and b.", "The first three moduli are a polycrystal's, as Hill's means of Reuss's and Voigt's bounds, and they give the sound speeds and the Debye temperature. The hydrostatic bulk modulus is a single crystal's, in the limit of zero pressure. The minimum conductivity is Cahill's estimate of what vibrations alone would carry in the same solid fully disordered, at high temperature, and isn't the crystal's.", "An elastically stable crystal can still have unstable vibrations.", "The values leave out spin–orbit coupling."], "caution": "The crystal's structure or ground state is in some doubt; see the notes after the results.", "values": {"bulk_modulus_GPa": 131, "shear_modulus_GPa": 92.6, "young_modulus_GPa": 225, "poisson_ratio": 0.21, "elastically_stable": true, "elastic_constants_GPa": {"C11": 246, "C12": 61.7, "C13": 67.1, "C22": 311, "C23": 60.4, "C33": 257, "C44": 85.9, "C55": 79.5, "C66": 104, "C15": 6.5, "C25": -14.7, "C35": -22.4, "C46": -24.9}, "density_g_per_cm3": 8.43, "hydrostatic_bulk_modulus_GPa": 130, "bulk_modulus_bounds_GPa": [130, 133], "shear_modulus_bounds_GPa": [89.7, 95.6], "universal_anisotropy_index": 0.35, "bulk_over_shear_modulus": 1.42, "young_moduli_along_x_y_z_GPa": [219, 286, 226], "linear_compressibilities_along_x_y_z_per_TPa": [2.74, 2.18, 2.75], "longitudinal_sound_speed_km_per_s": 5.5, "transverse_sound_speed_km_per_s": 3.31, "mean_sound_speed_km_per_s": 3.67, "debye_temperature_K": 402, "minimum_lattice_thermal_conductivity_W_per_m_K": 0.92}, "measured": ["Measured: density 8.58 g/cm³ (arsenopyrite type, 298 K, X-ray density)."], "structure": {"cell": {"a": 6.396, "b": 6.327, "c": 6.439, "beta": 113.39}, "sites": [["Ru", "4e", 0.215, 0.009, 0.2056], ["As", "4e", 0.1462, 0.1436, 0.8309], ["Te", "4e", 0.344, 0.6247, 0.134]], "relaxed_in": "r²SCAN", "starting_structure": "a calculated one from the Materials Project"}, "ground_state": {"method": "r²SCAN", "program": "dft", "energy_above_hull_meV_per_atom": 0, "magnetic_order": "none"}, "notes_on_the_results": {"notes": ["The remaining notes are on the crystal's structure and ground state.", "Without spin–orbit coupling, a narrow gap in r²SCAN of a compound of Sb, Te, Hg or Tl can be too wide as well as too narrow."]}, "run_times": {"this_property": ["r²SCAN relaxation in a fixed cell for the elastic constants, 8 runs (12 atoms, 72 k-points): from 11 s (5 steps) to 23 s (6 steps) on 16 vCPUs, summing to 2.2 min."]}}